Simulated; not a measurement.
{"formula": "Sc2Co5NiB2", "space_group": "P4/mbm", "property": "Bader charges", "method": {"name": "r²SCAN, with Bader's analysis of the density", "program": "our DFT code", "known_error": "In our tests on over 100 crystals, our DFT code's and VASP's mean charges of an element differed by 0.01 e in the median, and by about 0.3 e at most, in perchlorates, where our DFT code's match a calculation with all the electrons."}, "notes": ["A Bader charge is not an oxidation state: in a salt it's usually smaller, and in an alloy it also counts how the atoms share the space.", "Our own script averages the atoms' charges, and gives any maximum of the density on a bond between two like atoms of a non-metal or metalloid to those atoms.", "Electrons between the atoms, as in an electride, count as an atom's unless the density has a maximum there.", "The remaining notes are on the crystal's structure and ground state.", "r²SCAN puts the magnetic metals Cr, Fe and Co too low in energy beside many of their compounds, so one that has been made can seem unstable, most of all where that element is among its competing phases.", "r²SCAN can give a metal moments that are too large, or that the real one lacks, and can choose the wrong order."], "caution": "The crystal's structure or ground state is in some doubt; see the notes after the results.", "structure": {"cell": {"a": 8.627, "c": 2.93}, "sites": [["Sc", "4g", 0.1761, 0.6761, 0], ["Co", "2c", 0, 0.5, 0.5], ["Co", "8j", 0.068, 0.2179, 0.5], ["Ni", "2a", 0, 0, 0], ["B", "4g", 0.3785, 0.8785, 0]], "relaxed_in": "r²SCAN", "starting_structure": "a calculated one from the Alexandria database"}, "values": {"mean_charges_e": {"Sc": 1.53, "Co": -0.31, "Ni": -0.28, "B": -0.62}, "mean_basin_volumes_Å3": {"Sc": 9.3, "Co": 12.2, "Ni": 12.6, "B": 8.4}}, "ground_state": {"method": "r²SCAN", "program": "our DFT code", "energy_above_hull_meV_per_atom": 79, "magnetic_order": "ferrimagnetic", "kind_of_order_is_decided_in_this_method": false}, "notes_on_the_results": {"notes": ["The remaining notes are on the crystal's structure and ground state.", "The magnetic order is undecided, since the lowest states are too close to rank with confidence."]}, "run_times": {"this_property": ["Our DFT code, r²SCAN single point with Bader charges (20 atoms, 384 k-points, spin-polarised): 1.9 min on 16 vCPUs (Intel Xeon)."]}}